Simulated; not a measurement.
{"formula": "Na3ErY2S6", "space_group": "C2/m", "property": "electric field gradients and quadrupole couplings", "method": {"name": "r²SCAN", "program": "our DFT code", "known_error": "In our tests on 74 crystals, 83 quadrupole couplings of various elements lay typically 10% from the measured ones, and within 25% four times in five, though small ones can be far off."}, "notes": ["The gradients are for atoms at rest. Vzz is the tensor's principal value of largest size. A coupling is the size of eQVzz/h, for the isotope's tabulated quadrupole moment Q (Stone, IAEA, INDC(NDS)-0833, 2021). A site's number counts its element's sites in the structure's order.", "Any hyperfine field from the 4f moments of Er is left out.", "The remaining notes are on the crystal's structure and ground state.", "Er is calculated as trivalent, with its 4f electrons held in the core, so their moment and levels are left out. Its PAW file is pslibrary's, regenerated with an added f projector that was set by agreement with VASP.", "The gap in r²SCAN is usually too narrow, but the 4f levels that are left out, above all Pr's and Tb's, can really lie inside a wide gap, and make the real one narrower still."], "caution": "Some of these results are doubtful; see the notes after them.", "values": {"sites": {"Na1": {"Vzz_1e21_V_per_m2": -0.161, "asymmetry": 0.34, "Vzz_axis": "at 46° to its shortest bond (to S)", "isotope": "23Na", "quadrupole_coupling_size_MHz": 0.405, "highest_NQR_line_MHz": 0.206}, "Na2": {"Vzz_1e21_V_per_m2": -0.151, "asymmetry": 0.1, "Vzz_axis": "at 43° to its shortest bond (to S)", "isotope": "23Na", "quadrupole_coupling_size_MHz": 0.381, "highest_NQR_line_MHz": 0.191}, "Er": {"Vzz_1e21_V_per_m2": null}, "Y": {"Vzz_1e21_V_per_m2": 1.56, "asymmetry": 0.01}, "S1": {"Vzz_1e21_V_per_m2": -0.077, "asymmetry": 0.68, "isotope": "33S", "quadrupole_coupling_size_MHz": 0.129, "highest_NQR_line_MHz": 0.07}, "S2": {"Vzz_1e21_V_per_m2": 0.055, "asymmetry": 0.9, "isotope": "33S", "quadrupole_coupling_size_MHz": 0.093, "highest_NQR_line_MHz": 0.052}}}, "structure": {"cell": {"a": 6.86, "b": 11.884, "c": 6.998, "beta": 109.08}, "sites": [["Na", "2a", 0, 0, 0], ["Na", "4g", 0, 0.3333, 0], ["Er", "2d", 0, 0.5, 0.5], ["Y", "4h", 0, 0.1666, 0.5], ["S", "4i", 0.2452, 0, 0.7277], ["S", "8j", 0.2413, 0.3346, 0.7278]], "relaxed_in": "r²SCAN", "starting_structure": "a calculated one from the Alexandria database"}, "ground_state": {"method": "r²SCAN", "program": "our DFT code", "energy_above_hull_meV_per_atom": 0, "magnetic_order_without_4f_moments": "none"}, "notes_on_the_results": {"notes": ["In 10²¹ V/m², Vzz comes out as +2.59 (asymmetry 0.04) at Er. That isn't given as a value, since the 4f electrons are frozen as a round shell, which leaves out their own gradient.", "Where the asymmetry is near 1, Vzz's sign and axis say little."]}, "run_times": {"this_property": ["Our DFT code, r²SCAN single point with electric field gradients (12 atoms, 160 k-points): 36 s on 4 vCPUs (Intel Xeon)."]}}